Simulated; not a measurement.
{"formula": "CuGaF6", "space_group": "R-3", "property": "magnetic ground state among collinear orders", "method": {"name": "r²SCAN", "program": "dft", "known_error": "On insulators without a U in our tests, it told rightly whether a magnet has a net moment or is an antiferromagnet in 124 of 135, missed measured ordered moments by 0.4 μB on average, and gave an order to 9 of 22 that really have none. Its competing phases and elements may have used one too. Put on one zero, their energies agreed within 0.13 meV per atom in nine of ten, but about one magnetic run in fifty ended in another state."}, "notes": ["The moments are spins alone, and a site's is that within a sphere whose radius is about 0.4 of its atom's shortest bond."], "caution": "Some of these results are doubtful; see the notes after them.", "values": {"magnetic_order": "antiferromagnetic", "kind_of_order_is_decided_in_this_method": true, "net_moment_μB_per_formula_unit": 0.0, "site_moments_μB": {"Cu": [1.24, -1.24], "F": [0.11, -0.11]}, "list_of_orders": [{"order": "the ground state's order (spins opposed in none of the Cu–Cu pairs at 4.85 Å and all at 5.18 Å)", "energy_meV_per_magnetic_atom": -2.2}, {"order": "parallel spins", "energy_meV_per_magnetic_atom": 0}, {"order": "spins opposed in 2/3 of the Cu–Cu pairs at 4.85 Å and 1/3 at 5.18 Å", "energy_meV_per_magnetic_atom": 0.3}, {"order": "spins opposed in 2/3 of the Cu–Cu pairs at 4.85 Å and 2/3 at 5.18 Å", "energy_meV_per_magnetic_atom": 0.6}]}, "structure": {"cell": {"a": 4.853, "c": 13.079}, "sites": [["Cu", "3a", 0, 0, 0], ["Ga", "3b", 0, 0, 0.5], ["F", "18f", 0.0009, 0.3669, 0.7501]], "relaxed_in": "r²SCAN", "starting_structure": "a calculated one, made by putting other elements into a structure from the Materials Project or the Crystallography Open Database and relaxing it with the learned potential PET-OMat"}, "ground_state": {"method": "r²SCAN", "program": "dft", "energy_above_hull_meV_per_atom": 21}, "notes_on_the_results": {"notes": ["By their coarse meshes of k-points, the list's energies can be several meV off.", "Spins are parallel out to 4.85 Å, and opposed in all of the Cu–Cu pairs at 5.18 Å and in all at 7.10 Å. The spins form alternating (001) layers, 4.4 Å apart.", "This is the lowest state found from five collinear starts. The list's distances and energies, per Cu, are from rougher runs with fewer k-points, on the structure relaxed from parallel spins. With the full k-points, and relaxed only where that promised a gain, this state lies 2.2 meV per Cu below parallel spins. Relaxing this order promised next to no gain, so its structure is the one to which the parallel start relaxed. The list leaves out the state without moments, which lies at +1110.", "Without a U, the gap in r²SCAN of a compound with moments on an open d shell can be several times too narrow."]}}